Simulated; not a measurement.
{"formula": "Ca9Ge3N2", "space_group": "P-3m1", "property": "electric field gradients and quadrupole couplings", "method": {"name": "r²SCAN", "program": "dft", "known_error": "In our tests on 74 crystals, none a known magnet or with a U, 83 quadrupole couplings lay typically 10% from the measured ones, but small ones can be far off, and in four salts with nearly degenerate d orbitals Fe's Mössbauer splittings were mostly 1.6 to 3 times too large."}, "notes": ["The gradients are for atoms at rest. Vzz is the tensor's principal value of largest size. A coupling is the size of eQVzz/h, for the isotope's tabulated quadrupole moment Q (Stone, IAEA, INDC(NDS)-0833, 2021). A site's number counts its element's sites in the structure's order.", "The gradients are those of the magnetic state, whose order, uneven filling of the orbitals or slight distortion can give a site a gradient or an asymmetry that the structure's symmetry forbids. Where it makes a site's atoms differ, the largest is given. An NQR line leaves out the hyperfine field of that order, which would split it.", "The remaining notes are on the crystal's structure and ground state.", "r²SCAN can give a metal moments that are too large, or that the real one lacks, and can choose the wrong order."], "caution": "Some of these results are doubtful; see the notes after them.", "values": {"sites": {"Ca1": {"Vzz_1e21_V_per_m2": -8.49, "asymmetry": 0.06, "isotope": "43Ca", "quadrupole_coupling_size_MHz": 8.37, "highest_NQR_line_MHz": 1.79}, "Ca2": {"Vzz_1e21_V_per_m2": -3.34, "asymmetry": 0.05, "isotope": "43Ca", "quadrupole_coupling_size_MHz": 3.29, "highest_NQR_line_MHz": 0.706}, "Ge1": {"Vzz_1e21_V_per_m2": 0.93, "asymmetry": 0.0, "isotope": "73Ge", "quadrupole_coupling_size_MHz": 4.41, "highest_NQR_line_MHz": 0.735}, "Ge2": {"Vzz_1e21_V_per_m2": null}, "N": {"Vzz_1e21_V_per_m2": 0.08, "asymmetry": 0.0, "Vzz_axis": "along c", "isotope": "14N", "quadrupole_coupling_size_MHz": 0.04, "highest_NQR_line_MHz": 0.03}}}, "structure": {"cell": {"a": 6.795, "c": 8.347}, "sites": [["Ca", "3e", 0.5, 0, 0], ["Ca", "6i", 0.1733, 0.8267, 0.3235], ["Ge", "1a", 0, 0, 0], ["Ge", "2d", "1/3", "2/3", 0.66], ["N", "2d", "1/3", "2/3", 0.168]], "relaxed_in": "r²SCAN", "starting_structure": "a calculated one from the Alexandria database"}, "ground_state": {"method": "r²SCAN", "program": "dft", "energy_above_hull_meV_per_atom": 1, "magnetic_order": "ferromagnetic"}, "notes_on_the_results": {"notes": ["In 10²¹ V/m², Vzz comes out as −0.22 (asymmetry 0.00) at Ge2. That isn't given as a value, since it changes much with the k-points.", "At N, a coarser mesh of k-points changes the gradient by 8%.", "By Löwdin's projections, N's p orbital along the axis of Vzz holds 1.45 electrons, and the two across it 1.45 each on average. These counts move charge from anions to cations, so they compare only between sites with like neighbours, and to about 0.03 electron. In our tests an imbalance of under 0.2 electron followed the gradient poorly.", "At Ca1, Ca2 and Ge1, a coarser mesh of k-points may change the gradient by up to a quarter, or by 0.04 × 10²¹ V/m² where it is small."]}, "run_times": {"this_property": ["r²SCAN single point with electric field gradients, 2 runs (14 atoms, spin-polarised): 24 s (288 k-points) and 51 s (800 k-points) on 16 vCPUs (AMD EPYC).", "r²SCAN single point (14 atoms, 288 k-points, spin-polarised): 29 s on 16 vCPUs (AMD EPYC).", "Together these used 28 vCPU-minutes."]}}